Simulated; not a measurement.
{"material": "amorphous Ge₁₉Te₄₇S₃₄", "nominal_atomic_percent": {"Ge": 19.0, "S": 34.0, "Te": 47.0}, "how_its_cells_were_made": "A learned potential (a NEP) cooled 6 melts of about 100 atoms (starting temperature 1200 K) at 0.7 K/ps, under 0.3 GPa, and another, PET-MAD, annealed them. VASP, in r²SCAN+rVV10 without spin, then relaxed each glass's atoms and volume at 0 K. The melts were cooled under a load, which was chosen to bring six trial glasses near their measured densities. So fast a quench leaves more disorder than a real glass has, and the composition may really crystallise or unmix.", "cell": "Number 6 of 6. One cell's values scatter about the glass's.", "atoms_in_the_cell": {"Ge": 19, "S": 34, "Te": 47}, "structure": {"method": "A learned potential's quench, last relaxed in r²SCAN+rVV10 by our DFT code.", "cubic_cell_side_angstrom": 14.812, "positions_angstrom": {"Ge": [[11.76, 4.0, 5.77], [12.14, 10.2, 8.23], [12.67, 1.72, 11.46], [13.98, 5.98, 4.21], [11.5, 7.42, 6.23], [3.88, 0.31, 3.16], [12.61, 1.38, 8.21], [10.6, 10.68, 5.18], [3.21, 1.55, 6.21], [12.46, 3.75, 14.27], [11.81, 10.7, 11.18], [7.07, 1.05, 2.17], [2.68, 6.63, 3.64], [0.7, 2.45, 13.24], [13.06, 2.94, 2.85], [9.11, 13.78, 4.4], [6.39, 0.86, 5.43], [1.13, 0.46, 8.0], [4.14, 6.83, 6.8]], "S": [[11.16, 2.91, 12.65], [13.08, 8.25, 7.57], [14.14, 0.73, 12.83], [10.4, 9.91, 9.62], [3.66, 5.67, 8.68], [1.8, 2.57, 7.58], [5.28, 1.97, 7.0], [12.48, 2.07, 0.88], [13.48, 11.15, 9.73], [8.21, 14.78, 6.25], [7.87, 13.83, 2.48], [13.97, 14.81, 7.1], [4.08, 8.37, 3.54], [12.14, 7.26, 4.1], [14.21, 4.87, 2.29], [0.75, 7.48, 4.43], [14.4, 4.4, 13.34], [4.99, 0.86, 1.32], [8.63, 11.61, 4.86], [9.8, 8.84, 6.2], [11.9, 11.76, 6.67], [14.07, 1.5, 4.02], [11.1, 2.08, 6.7], [13.9, 4.63, 5.99], [5.13, 14.01, 4.61], [6.98, 2.39, 3.93], [11.12, 3.81, 3.66], [10.57, 5.52, 6.92], [3.53, 5.32, 5.23], [1.43, 14.73, 10.11], [2.56, 14.26, 6.6], [3.13, 2.2, 4.09], [12.38, 9.03, 12.58], [2.14, 13.74, 2.89]], "Te": [[0.91, 11.64, 12.26], [9.35, 5.91, 13.43], [8.93, 0.54, 13.53], [4.2, 9.23, 12.98], [10.62, 5.98, 10.94], [3.38, 9.91, 1.7], [3.16, 11.75, 13.84], [8.84, 10.75, 14.71], [4.97, 0.53, 9.94], [6.99, 9.76, 1.69], [1.18, 7.99, 10.75], [8.53, 7.03, 9.6], [6.52, 10.85, 11.03], [7.69, 0.67, 9.8], [6.77, 13.69, 13.55], [11.51, 12.85, 1.93], [7.12, 4.69, 9.01], [2.47, 2.85, 11.34], [11.14, 12.61, 12.73], [13.12, 10.58, 14.32], [7.81, 12.02, 8.81], [0.78, 10.48, 2.39], [4.72, 0.59, 12.7], [11.51, 6.04, 0.27], [3.6, 9.33, 10.25], [14.53, 8.48, 0.8], [8.38, 2.57, 0.56], [5.22, 6.02, 0.91], [11.94, 10.31, 2.97], [3.42, 5.14, 12.5], [5.27, 12.54, 7.88], [7.77, 3.13, 11.19], [13.74, 3.23, 9.63], [8.58, 7.62, 2.58], [8.31, 9.26, 12.41], [11.61, 14.61, 4.05], [2.44, 12.33, 10.03], [2.74, 9.07, 6.99], [1.32, 6.3, 8.58], [5.64, 4.01, 13.84], [6.97, 6.04, 4.05], [1.3, 14.08, 0.66], [2.47, 5.56, 1.29], [11.41, 14.76, 10.04], [1.65, 2.07, 0.78], [6.7, 7.25, 6.57], [4.7, 10.68, 5.9]]}}, "density": {"method": "The volume that VASP's r²SCAN+rVV10 gave after the learned potential's quench.", "known_error": "It was about 4% under the measured density in 32 chalcogenide glasses and films.", "g_per_cm3": 4.33}, "thermal_conductivity": {"method": "Calculated by the harmonic theory of Allen and Feldman, in r²SCAN+rVV10 without spin, by our plane-wave PAW DFT code. That relaxed the cell's atoms again at its volume, to 0.003 eV/Å, and found its force constants by perturbation theory, at 300 eV and Γ. They were interpolated to 4×4×4 wavevectors. The long-ranged forces of the Born charges are left out in this cell, where the filled and empty levels at that k-point, which may be a defect's, lie within 0.5 eV, and the levels there are smeared by 0.05 eV. A mode's diffusivity sums its couplings to the others by the heat flux, and we gave that sum's delta function a Gaussian's standard deviation of 0.43 meV, which is four spacings of the lower half of the modes. The modes have Bose–Einstein statistics, and the structure is frozen at every temperature. Anharmonicity, the long free paths of sound waves, any electrons' heat and a film's interfaces are left out.", "known_error": "It usually reads low, and it failed its check on changes. For about 35 chalcogenide glasses and films at room temperature, it gave a median of about 0.75 of the measured value, and 0.6 to 1.15 for eight in ten. Most bulk selenides read about 0.7, as did Ge₂Sb₂Te₅, the best-measured film, while one laboratory's films and two Te-rich glasses mostly read high. It followed the changes among bulk Ge–Ga–Se glasses, but among like tellurides it did worse than assuming none. Other temperatures are unchecked, and many such glasses soften or crystallise below 600 K.", "at_300_k_w_per_m_k": 0.13, "along_x_y_and_z_at_300_k_w_per_m_k": [0.119, 0.119, 0.151], "by_temperature_w_per_m_k": {"100 K": 0.117, "150 K": 0.124, "200 K": 0.127, "250 K": 0.129, "300 K": 0.13, "400 K": 0.131, "500 K": 0.131, "600 K": 0.132}}, "run_times": ["r²SCAN+rVV10 relaxation, perturbation theory and Allen–Feldman sums in our DFT code (100 atoms): 846 s on 16 vCPUs (AMD EPYC)."]}